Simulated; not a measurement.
{"property": "adsorption energy", "adsorbate": "SiH2I2", "adsorbate_name": "diiodosilane", "adsorbate_formula": "H2I2Si", "surface": "dried amorphous SiO₂, with strained, exposed Si and 1.4 free OH per nm²", "series": ["Adsorption of the disubstituted silanes, SiH2X2, on dried amorphous SiO₂, with strained, exposed Si and 1.4 free OH per nm², changing the group X", "Adsorption of SiH2I2 on amorphous SiO₂, changing how the surface is ended"], "definition": "The energy of the slab with one adsorbate, less those of the relaxed clean slab and the free adsorbate, so that a negative one means binding. It has no zero-point, thermal or spin–orbit term.", "method": "Plane-wave PAW DFT, with a dipole correction and Gaussian smearing of 0.01 eV, extrapolated to none. r²SCAN+rVV10 relaxed the slabs at a cutoff of 570 eV with the Γ point. rev-vdW-DF2, RPBE-D3, HSE06-D3 and ωB97M-V are self-consistent single points on those structures, at 510 eV (570 for ωB97M-V). D3 is the dftd3 library's, with zero damping for RPBE and Becke–Johnson damping for HSE06. The free adsorbate is in a box, at Γ. The DFT code's cutoffs are the middle of a smooth edge, and its single points have its search for lower electronic states. The slab's runs have no spin, and that with the adsorbate was tested for a magnetic state.", "slab": "The slab was cut from a glass that the learned potential PET-MAD-S 1.6 quenched from the melt, and that r²SCAN+rVV10 relaxed to zero stress. Its lower part is held, and the cut bonds there are capped with H or OH. That potential chose which silanols to condense, and annealed the top, and r²SCAN+rVV10 then chose among several forms. Its cell has 58 O, 29 Si and 8 H, and one adsorbate on one side, which is 0.69 per nm².", "search": "The learned potential PET-MAD with D3 proposed poses from 80 starts and 48 further moves, and a second search proposed other sites for a product. DFT took a few steps in 13 trials, and went on to relax 6. The search was for the whole molecule, and didn't look for its reactions, whose products may lie much lower. Starts were put in contact, so a barrier may lie between the gas and a structure here.", "known_errors": "Against 14 measured energies of small molecules on hydroxylated silica, r²SCAN+rVV10 failed our check. It missed them by 0.51 eV on average (95% of their mean), mostly binding too strongly, and changes between like cases by 0.30 eV (326%). The other methods' errors in the energies were 83% in rev-vdW-DF2, 78% in RPBE-D3, 101% in HSE06-D3 and 93% in ωB97M-V. All but one of those cases set a powder against the best site of a small patch of glass, which has deep hollows and strained Si. They leave out additions across a Si–O bond, by a rule made after the first results. On quartz, the one crystal, r²SCAN+rVV10's error was 5%. None of those adsorbates had I or Si. In 76 adsorptions of molecules on silicon and, less often, its oxide and nitride, mostly weak ones, the mean differences from our values corrected to CCSD(T) were 8% (0.05 eV) for r²SCAN+rVV10, 10% for rev-vdW-DF2, 12% for ωB97M-V, 15% for RPBE-D3 and 17% for HSE06-D3. In 70 random cases, two searches that were at least as thorough as this one differed by over 0.05 eV in five (by up to 1.2 eV, or about 50%), and in a sixth only one of them found a minimum with the molecule whole. So a lower structure is missed in a few per cent or more. In 25 cases, 1.3 to 2 times the area moved the energy by 0.02 eV on average (1%), and 0.19 at most. In 27 cases on nine crystalline faces, a slab half as thick again moved it by 0.01 eV on average (1%) and 0.08 at most, but on rutile TiO₂(110) the thickness moved it by up to 0.3 eV (12%). ", "notes": ["This is one patch of 1.5 nm² of one glass, whose sites differ from each other and from other patches'. It has strained small rings, and hollows about 5 Å deep. Its two silanols are a vicinal pair, with no hydrogen bond. One top Si is strongly flattened, and may be unusually reactive.", "The energies here count from a higher, metastable form."], "adsorption_energy_eV": {"r²SCAN+rVV10": -0.66, "rev-vdW-DF2": -0.6, "RPBE-D3": -0.63, "HSE06-D3": -0.92, "ωB97M-V": -0.75}, "lower_product_from_another_start": {"about": "So in r²SCAN+rVV10 the whole adsorbate is at best metastable. The barrier to this wasn't calculated and may be high, and other products may lie lower.", "binding": "It is split into HI2Si (bonded to the surface's O) and H (bonded to the surface's Si). Within the adsorbate 1 Si–H bond opened. Within the slab 1 Si–O bond opened."}, "log10_of_the_desorption_rate_per_s": {"about": "Only an estimate, which takes the binding energy for the barrier. Its prefactor of 1e16 per second is assumed, and could be off by two or three powers of ten. Each 0.1 eV of error in the energy is about another, and r²SCAN+rVV10 mostly binds too strongly, so the true rate is probably higher, and may lie outside the range. A reaction may come first.", "150 °C": {"r²SCAN+rVV10": 8, "range_over_the_functionals": [5, 9]}, "300 °C": {"r²SCAN+rVV10": 10, "range_over_the_functionals": [8, 11]}}, "in_r²SCAN+rVV10": {"geometry": {"about": "A bond here is a distance within 0.4 Å of the sum of two covalent radii, or 0.3 Å with H.", "binding": "No atom of it is within bonding distance of the surface. It accepts 1 hydrogen bond.", "hydrogen_bonds_ang": [{"surface O–H···I": 2.7}], "height_of_its_lowest_Si_over_the_outermost_O_ang": -0.14, "its_most_changed_bonds_free_and_adsorbed_ang": {"I–Si": [[2.435, 2.475], [2.435, 2.425]], "Si–H": [[1.475, 1.467], [1.475, 1.472]]}, "largest_move_in_the_slab_but_for_H_ang": {"O": 0.14}, "shortest_distance_to_its_periodic_images_ang": 8.94}, "parts_of_the_energy_eV": {"straining_the_slab": 0.03, "straining_the_adsorbate": 0.02, "joining_the_two_in_those_shapes": -0.71}, "rVV10's_term_within_the_whole_eV": -0.44, "bader_charges_e": {"net_on_the_adsorbate's_atoms": 0.07, "at_its_closest_bonds_before_and_after": {"surface H (which had bonds to 1 O)": [0.61, 0.6], "adsorbate I (which had bonds to 1 Si)": [-0.59, -0.57]}}, "dipole_of_the_free_adsorbate_debye": 0.78, "shift_of_the_vacuum_level_on_adsorption_eV": 0.06, "vibrations": {"about": "Harmonic and unscaled. The slab is fixed. Modes against the surface are rough, and those under 100 cm⁻¹ aren't listed.", "free_per_cm": [2261, 2242, 929, 792, 664, 497, 395, 326], "adsorbed_per_cm": [2316, 2267, 906, 795, 703, 533, 394, 311, 110], "change_of_zero_point_energy_on_adsorption_eV": 0.02}, "other_relaxed_structures": [{"binding": "No atom of it is within bonding distance of the surface. It accepts 1 hydrogen bond.", "energy_from_the_same_zero_eV": -0.58}, {"binding": "No atom of it is within bonding distance of the surface, and it has no ordinary hydrogen bond.", "energy_from_the_same_zero_eV": -0.53}], "structure": {"about": "In Å, from the slab's nearest atom, with z along the outward normal.", "cell_ang": [[12.048, 0.0, 0.0], [-0.184, 12.041, 0.0], [0.0, 0.0, 31.0]], "adsorbate": ["Si 1.25 0.38 3.43", "H 1.86 -0.43 4.50", "H 1.61 -0.03 2.07", "I 1.88 2.71 3.70", "I -1.18 -0.05 3.60"], "nearest_atoms_of_the_slab": ["O 0.00 0.00 0.00", "O 0.91 -2.34 1.04", "O 4.18 -0.36 2.81", "H -2.14 2.48 3.72", "O 2.94 -2.79 2.66", "Si 4.17 -1.85 2.08", "Si -0.08 -1.64 -0.05", "O 3.88 -2.04 0.45", "Si 1.70 -3.54 1.82", "O -1.95 3.42 3.75", "O -0.31 2.69 0.48", "Si -0.73 1.39 -0.44", "O -3.95 -0.34 1.12", "O 5.14 4.68 3.39", "O 5.13 1.02 1.00"]}}, "orbital_levels_from_the_vacuum_eV": {"about": "A thin slab's edges differ from a thick crystal's, and may be those of either face. An empty level within 1.2 eV of the vacuum is left out.", "r²SCAN+rVV10": {"clean_slab_over_the_whole_zone": {"highest_filled": -8.0, "lowest_empty": -2.19}, "free_adsorbate": {"highest_filled": -6.93, "lowest_empty": -2.03}, "with_the_adsorbate_on_the_mesh": {"highest_filled": -7.12, "lowest_empty": -2.29, "shares_of_those_on_the_adsorbate": [0.92, 0.85]}}, "HSE06": {"clean_slab_over_the_whole_zone": {"highest_filled": -8.93, "lowest_empty": -2.01}, "free_adsorbate": {"highest_filled": -7.38, "lowest_empty": -1.9}, "with_the_adsorbate_on_the_mesh": {"highest_filled": -7.54, "lowest_empty": -2.04, "shares_of_those_on_the_adsorbate": [0.93, 0.55]}}}, "runs_below": "They are those on the slab with its adsorbate, and any that ran out of memory. The references' had like inputs, and are left out with their warnings. The first steps were stopped after six on purpose, which the DFT code can call a failure.", "run_times": ["search for poses with the learned potential PET-MAD-S 1.6.0 and D3 (100 atoms): 1,327 s on 16 vCPUs (AMD EPYC).", "r²SCAN+rVV10 first steps from several poses in the DFT code, 4 runs (100 atoms): 118 to 583 s each on 8 vCPUs (AMD EPYC, Intel Xeon).", "r²SCAN+rVV10 relaxation, 6 runs (100 atoms): 25 to 77 s each on 8 vCPUs (AMD EPYC, Intel Xeon).", "relaxations with a learned potential, and not DFT (100 atoms): 25 s on one shared H100.", "r²SCAN+rVV10 forces at displaced structures, for vibrations, in the DFT code (100 atoms): 664 s on 8 vCPUs (AMD EPYC).", "r²SCAN+rVV10 single point, 4 runs (100 atoms): 100 to 289 s each on 8 vCPUs (AMD EPYC, Intel Xeon).", "rev-vdW-DF2 and RPBE single points, 2 runs (100 atoms): 34 to 81 s each on 8 vCPUs (AMD EPYC, Intel Xeon).", "HSE06 single point, 2 runs (100 atoms): 407 to 816 s each on 8 vCPUs (Intel Xeon).", "run in the DFT code that needed more memory: 422 s on 8 vCPUs (AMD EPYC).", "ωB97M-V single point (100 atoms): 387 s on 16 vCPUs (AMD EPYC).", "ωB97M-V single point (100 atoms): 1,151 s on 8 vCPUs (Intel Xeon)."]}